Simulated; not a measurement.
{"formula": "K2NaIrH6", "space_group": "Fm-3m", "property": "effective masses", "method": {"name": "r²SCAN without spin–orbit coupling or phonons, as the bare bands' conductivity masses, averaged over each edge's carriers at 300 K", "program": "The DFT code and BoltzTraP2 26.3.1"}, "notes": ["The distance to the next band is the least at one k-point, among the states within 0.1 eV of the edge.", "Spin–orbit coupling on its heavy atoms can change the masses markedly.", "Values are capped at 50 mₑ. A heavier mass is only rough, and the interpolation's noise can make it far too light.", "The remaining notes are on the crystal's structure and ground state.", "The gap in r²SCAN is typically 20 to 30% too narrow, by our tests.", "With spin–orbit coupling a gap in r²SCAN is usually too narrow, so it needn't be nearer the real one than the gap without."], "caution": "Some of these results are doubtful; see the notes after them.", "structure": {"cell": {"a": 8.021}, "sites": [["K", "8c", 0.25, 0.25, 0.25], ["Na", "4a", 0, 0, 0], ["Ir", "4b", 0.5, 0.5, 0.5], ["H", "24e", 0.2903, 0, 0]], "relaxed_in": "r²SCAN", "starting_structure": "a calculated one from the Alexandria database"}, "values": {"electron_mass_mₑ": 0.51, "electron_density_of_states_mass_mₑ": 1.0, "effective_density_of_conduction_states_at_300_K_per_cm3": 2.7e+19, "conduction_bottom_at": "X", "distance_to_the_next_conduction_band_eV": 3.0, "hole_mass_mₑ": 44, "hole_density_of_states_mass_mₑ": "over 50", "valence_top_at": "W", "distance_to_the_next_valence_band_eV": 0.0}, "ground_state": {"method": "r²SCAN", "program": "dft", "energy_above_hull_meV_per_atom": 4, "magnetic_order": "none"}, "notes_on_the_results": {"notes": ["The valence band comes within 0.02 eV of its top at X too.", "Holes, whose edge lies at W: 43.9 mₑ in all directions. Their band comes within 0.02 eV of that edge at X, where the gap counts as direct. Their density-of-states mass, with all bands and valleys, is 62 mₑ. At the edge's own wavevector, the next band lies 0.07 eV lower. Among the states within 0.1 eV of the edge, that vertical distance falls to zero.", "With spin–orbit coupling the valence top is at Γ, so the holes' masses may differ from these."], "on_the_method": {"known_error": "We have no test on bands as narrow as its holes', whose masses depend strongly on the functional, and whose real carriers often hop as small polarons."}}, "run_times": {"this_property": ["r²SCAN single point with band energies, 4 runs (10 atoms, 4×4×4 k-mesh): from 3 s (bands at 18 k-points) to 5 s (bands at 94 k-points) on 4 vCPUs (AMD EPYC), summing to 16 s.", "r²SCAN single point with band energies, 2 runs (10 atoms, 4×4×4 k-mesh, bands at 320 k-points): 7 s each on 16 vCPUs (Intel Xeon).", "BoltzTraP2, band interpolation and Boltzmann transport (10 atoms, 4 bands, 205 irreducible k-points): 10 s on 4 vCPUs (AMD EPYC).", "Together these used 5.5 vCPU-minutes."]}}